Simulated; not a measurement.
{"formula": "CrRuGa", "space_group": "I4mm", "property": "magnetic ground state among collinear orders", "method": {"name": "r²SCAN", "program": "dft", "known_error": "On metals of V to Ni other than oxides and halides in our tests, it told rightly whether a magnet has a net moment or is an antiferromagnet in 82 of 96, made strong magnets' net moments 14% too large on average, and gave moments to 13 of 22 that have no magnetic order. Its competing phases and elements may have used any of our builds. Put on one zero, their energies agreed within 0.13 meV per atom in nine of ten, but about one magnetic run in fifty ended in another state."}, "notes": ["The moments are spins alone, and a site's is that within a sphere whose radius is about 0.4 of its atom's shortest bond.", "r²SCAN puts the magnetic metals Cr, Fe and Co too low in energy beside many of their compounds, so one that has been made can seem unstable, most of all where that element is among its competing phases.", "Plain r²SCAN's moments in the antiferromagnetic metals that we tested were about right where the measured ones are large, but 1 to 2 μB too high where those are about 2 μB or less. Plain r²SCAN also gives moments, small or large, to many metals that have no magnetic order.", "r²SCAN's large moments on Cr made several metals' volumes over 5% too large in our tests."], "caution": "Some of these results are doubtful; see the notes after them.", "structure": {"cell": {"a": 3.052, "c": 8.742}, "sites": [["Cr", "2a", 0, 0, 0], ["Ru", "2a", 0, 0, 0.3328], ["Ga", "2a", 0, 0, 0.6719]], "relaxed_in": "r²SCAN", "starting_structure": "a calculated one from the Alexandria database"}, "values": {"magnetic_order": "antiferromagnetic", "kind_of_order_is_decided_in_this_method": true, "net_moment_μB_per_formula_unit": 0.0, "site_moments_μB": {"Cr": [2.69, -2.69], "Ru": [0.17, -0.17]}, "list_of_orders": [{"order": "the ground state's order (spins opposed in all of the Cr–Cr pairs at 3.05 Å and half at 4.87 Å)", "energy_meV_per_magnetic_atom": -229}, {"order": "spins opposed in half of the Cr–Cr pairs at 3.05 Å and half at 4.87 Å", "energy_meV_per_magnetic_atom": -75}, {"order": "spins opposed in none of the Cr–Cr pairs at 3.05 Å and all at 4.87 Å", "energy_meV_per_magnetic_atom": -49}, {"order": "parallel spins", "energy_meV_per_magnetic_atom": 0}]}, "ground_state": {"method": "r²SCAN", "program": "dft", "energy_above_hull_meV_per_atom": 72}, "notes_on_the_results": {"notes": ["By their coarse meshes of k-points, the list's energies can be several meV off.", "Spins are opposed in all of the Cr–Cr pairs at 3.05 Å and in none at 4.32 Å. The spins form alternating (110) layers, 2.2 Å apart.", "This is the lowest state found from 16 collinear starts. The list's distances and energies, per Cr, are from rougher runs with fewer k-points, on one structure close to the final one. With the two compared states relaxed and with the full k-points, this state lies 163 meV per Cr below parallel spins."]}}